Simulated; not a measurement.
{"formula": "CrVO5", "space_group": "Pnma", "property": "a calculation that gave no result", "of": {"calculation": "the phonons' Boltzmann equation", "settings": {"functional": "r2SCAN+U", "temperature": 300, "grain": 100}}, "method": {"name": "the phonons' Boltzmann equation, for the crystal as relaxed in r²SCAN+U (U = 1 eV on Cr and 1 eV on V)", "program": "dft"}, "notes": ["The remaining notes are on the crystal's structure and ground state.", "r²SCAN+U can choose the wrong magnetic order, or give one to a crystal that really has none.", "A U can give moments to a compound with one d electron that really has none, as it does the metal SrVO₃, and VO₂, whose ions really pair."], "structure": {"cell": {"a": 7.355, "b": 6.558, "c": 7.669}, "sites": [["Cr", "4c", 0.122, 0.25, 0.1246], ["V", "4c", 0.3387, 0.25, 0.737], ["O", "4c", 0.1234, 0.25, 0.6921], ["O", "4c", 0.296, 0.25, 0.9932], ["O", "4c", 0.4399, 0.25, 0.4996], ["O", "8d", 0.1244, 0.0459, 0.25]], "relaxed_in": "r²SCAN+U (U = 1 eV on Cr and 1 eV on V)", "starting_structure": "a calculated one from the Alexandria database"}, "ground_state": {"method": "r²SCAN+U", "program": "dft", "energy_above_hull_meV_per_atom": 90, "magnetic_order": "antiferromagnetic"}, "notes_on_the_results": {"notes": ["The conductivity isn't settled, since in 1 of the first 2 pairs of displaced supercells the electrons settled with other magnetic moments than the crystal's at rest.", "The remaining notes are on the crystal's structure and ground state.", "Another structure of this formula, one built by analogy with a form of VMoO₅, in space group P4/n, lies 13 meV per atom below the crystal."]}, "run_times": {"this_calculation": ["Drawing of randomly displaced supercells: 4 s on 4 vCPUs (Intel Xeon).", "r²SCAN+U single point, 4 runs (4 k-points, spin-polarised): from 55 s (168 atoms) to 22 min (280 atoms) on 16 vCPUs, summing to 38 min.", "Together these used 10 vCPU-hours."]}}